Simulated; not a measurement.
{"formula": "AgMn3Cr8S16", "space_group": "R3m", "property": "relaxed structure and formation energy", "method": {"name": "r²SCAN", "program": "dft", "known_error": "On magnetic metals in our tests, it missed measured formation enthalpies by 0.08 eV per atom and volumes by 2% on average. Its competing phases and elements may have used any of our builds. Put on one zero, their energies agreed within 0.13 meV per atom in nine of ten, but about one magnetic run in fifty ended in another state."}, "notes": ["A learned potential took the relaxation's first steps, and DFT finished it. No distortion of lower symmetry was looked for, except any that an order of spins or orbitals brings, so the crystal may be unstable against one.", "The hull is built from a list of measured and predicted phases of these elements, in the same method. Most of those were relaxed by a learned potential and then loosely by DFT, which in a few left the potential's cell as it was.", "In our tests the cohesive energies of 22 transition metals missed by 0.4 eV per atom on average, and a compound carries its elements' errors in proportion.", "The states at the Fermi level are averaged over about 0.1 eV.", "A label such as Mn1 counts that element's sites, in the structure's order.", "Our list of phases has no other structure of this formula, so none was compared.", "Without a U, r²SCAN can turn an insulating sulfide or selenide with moments into a metal, as r²SCAN did GaV₄S₈ in our tests, though most such metals had no gap in HSE06 either.", "r²SCAN can give a metal moments that are too large, or that the real one lacks, and can choose the wrong order."], "caution": "Some of these results are doubtful; see the notes after them.", "structure": {"cell": {"a": 7.162, "c": 35.079}, "sites": [["Ag", "3a", 0, 0, 0.0001], ["Mn", "3a", 0, 0, 0.1252], ["Mn", "3a", 0, 0, 0.5006], ["Mn", "3a", 0, 0, 0.6257], ["Cr", "3a", 0, 0, 0.3141], ["Cr", "3a", 0, 0, 0.8126], ["Cr", "9b", 0.1651, 0.8349, 0.3961], ["Cr", "9b", 0.1661, 0.8339, 0.8961], ["S", "3a", 0, 0, 0.1931], ["S", "3a", 0, 0, 0.4332], ["S", "3a", 0, 0, 0.6935], ["S", "3a", 0, 0, 0.9302], ["S", "9b", 0.1522, 0.8478, 0.2695], ["S", "9b", 0.1524, 0.8476, 0.7695], ["S", "9b", 0.181, 0.819, 0.5227], ["S", "9b", 0.1853, 0.8147, 0.0241]], "relaxed_in": "r²SCAN", "before_relaxation": {"source": "a guess, made by putting other elements into another crystal's structure, and relaxing or resizing it with learned potentials", "space_group": "R3m", "cell": {"a": 7.166, "c": 35.038}, "sites": [["Ag", "3a", 0, 0, 0], ["Mn", "3a", 0, 0, 0.1251], ["Mn", "3a", 0, 0, 0.5007], ["Mn", "3a", 0, 0, 0.6257], ["Cr", "3a", 0, 0, 0.3145], ["Cr", "3a", 0, 0, 0.8125], ["Cr", "9b", 0.165, 0.835, 0.3962], ["Cr", "9b", 0.1662, 0.8338, 0.8961], ["S", "3a", 0, 0, 0.1931], ["S", "3a", 0, 0, 0.4333], ["S", "3a", 0, 0, 0.6936], ["S", "3a", 0, 0, 0.9302], ["S", "9b", 0.1521, 0.8479, 0.2694], ["S", "9b", 0.1523, 0.8477, 0.7696], ["S", "9b", 0.1811, 0.8189, 0.5227], ["S", "9b", 0.185, 0.815, 0.0241]]}}, "values": {"formation_energy_eV_per_atom": -1.031, "energy_above_hull_meV_per_atom": 0, "cohesive_energy_eV_per_atom": 4.16, "band_gap_eV": 0.0, "states_at_fermi_level_per_eV_per_atom": 0.26, "unenhanced_sommerfeld_coefficient_mJ_per_K2_per_mol_of_atoms": 0.61, "density_g_per_cm3": 3.84, "volume_Å3_per_atom": 18.55, "magnetic_order": "ferromagnetic", "kind_of_order_is_decided_in_this_method": true, "net_moment_μB_per_formula_unit": 38.0, "dimensions_of_bonding": 3, "is_polar": true, "nearest_neighbours_Å": {"Mn–S": 2.36, "Cr–S": 2.38, "Ag–S": 2.45}, "neighbours": {"Ag": "4 S at 2.45 Å [AgS₄ tetrahedron]", "Mn1, Mn2 and Mn3": "4 S at 2.36 to 2.39 Å [MnS₄ tetrahedron]", "Cr1, Cr2, Cr3 and Cr4": "6 S at 2.38 to 2.45 Å [CrS₆ octahedron, angles 84 to 96°]", "S1, S2, S3, S5, S6 and S7": "1 Mn at 2.36 to 2.39 Å and 3 Cr at 2.42 to 2.45 Å", "S4 and S8": "3 Cr at 2.38 Å and 1 Ag at 2.45 Å"}, "shortest_distances_of_other_pairs_Å": {"Cr–Cr": 3.53}, "lowest_mixture_of_other_formulas": [{"formula": "MnCr2S4", "space_group": "Fd-3m", "share_of_atoms": 0.75, "formation_energy_eV_per_atom": -1.108, "structure_is_from": "the Materials Project"}, {"formula": "AgCrS2", "space_group": "R-3m", "share_of_atoms": 0.143, "formation_energy_eV_per_atom": -0.744, "structure_is_by_analogy": true}, {"formula": "Cr2S3", "space_group": "R-3", "share_of_atoms": 0.089, "formation_energy_eV_per_atom": -1.044, "structure_is_from": "the Materials Project"}, {"formula": "S", "share_of_atoms": 0.018}], "energy_above_that_mixture_meV_per_atom": 0}, "notes_on_the_results": {"notes": ["Through its 4 S, Ag shares corners with 12 Cr. Through its 4 S, each Mn shares corners with 12 Cr. Through its 6 S, each Cr shares edges with 6 Cr, and corners with 0 to 3 Ag and 3 to 6 Mn.", "The formation energy is relative to fcc Ag, antiferromagnetic δ-Mn (lower in r²SCAN than its usual form), antiferromagnetic bcc Cr and orthorhombic S₈.", "The AgCrS₂ in the mixture lies 14 meV per atom below a measured form, which is in space group R3m (COD 1534298).", "The relaxed crystal is itself among the listed phases, one built by analogy with a form of CuMn₃Cr₈S₁₆.", "The Mn ions lie on a symmetry axis and, by a rough count from the net moment, may have their d level partly filled, and no run started from a Jahn–Teller distortion that alternates from ion to ion. So r²SCAN could have missed a gap that needs such a distortion, or an order of the orbitals or charges.", "Its Fermi level lies about 0.2 eV below a gap of about 1.1 eV, with 1 hole between them for every 28 atoms."]}, "run_times": {"relaxation_and_ground_state": ["The learned potential PET-OMat, first guess at the structure, which DFT may not use (28 atoms): 13 s on 4 vCPUs (AMD EPYC).", "r²SCAN single point (28 atoms, 25 k-points, spin-polarised): 39 s on 4 vCPUs (AMD EPYC).", "r²SCAN single point, 60 runs (spin-polarised): from 20 s (28 atoms, 108 k-points, light settings) to 1.7 min (56 atoms, 54 k-points, light settings) on 16 vCPUs (AMD EPYC), summing to 40 min.", "r²SCAN relaxation, 4 runs (spin-polarised): from 59 s (28 atoms, 108 k-points, 5 steps) to 75 s (56 atoms, 49 k-points, 5 steps) on 16 vCPUs (AMD EPYC), summing to 4.4 min.", "r²SCAN single point with band energies, 2 runs (28 atoms, 196 k-points, spin-polarised): 81 s (bands at 14 k-points) and 2.2 min (bands at 68 k-points) on 16 vCPUs (AMD EPYC).", "Together these used 13 vCPU-hours."]}}